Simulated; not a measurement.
{"formula": "CrSnVO6", "space_group": "P4_2nm", "property": "effective masses", "method": {"name": "r²SCAN+U without spin–orbit coupling or phonons, as the bare bands' conductivity masses, averaged over each edge's carriers at 300 K", "program": "The DFT code and BoltzTraP2 26.3.1"}, "notes": ["A carrier's mass is the harmonic mean over directions.", "The distance to the next band is the least at one k-point, among the states within 0.1 eV of the edge.", "The moments are held in their order, which a real crystal may have lost at 300 K. Another order, even of nearly the same energy, can halve or double a heavy mass.", "These masses can depend strongly on the U, and with the same U two codes differed by a quarter in one of our tests. Real carriers in such a crystal may hop as small polarons, which are left out.", "The remaining notes are on the crystal's structure and ground state.", "In our tests on oxides, the gap in r²SCAN with a U missed measured ones by 0.5 eV on average, and was about as often too wide as too narrow.", "r²SCAN+U can choose the wrong magnetic order, or give one to a crystal that really has none."], "caution": "Some of these results are doubtful; see the notes after them.", "structure": {"cell": {"a": 4.593, "c": 8.989}, "sites": [["Cr", "2a", 0, 0, 0], ["Sn", "2a", 0, 0, 0.3316], ["V", "2a", 0, 0, 0.6664], ["O", "4c", 0.1848, 0.1848, 0.8247], ["O", "4c", 0.1958, 0.1958, 0.512], ["O", "4c", 0.2062, 0.2062, 0.1607]], "relaxed_in": "r²SCAN+U (U = 1 eV on Cr and 1 eV on V)", "starting_structure": "a calculated one from the Alexandria database"}, "values": {"electron_mass_mₑ": 2.9, "electron_masses_by_direction_mₑ": {"in the ab plane": 4.0, "along c": 1.9}, "electron_density_of_states_mass_mₑ": 2.9, "effective_density_of_conduction_states_at_300_K_per_cm3": 1.2e+20, "distance_to_the_next_conduction_band_of_its_spin_eV": 0.02, "hole_mass_mₑ": 5.4, "hole_masses_by_direction_mₑ": {"in the ab plane": 4.0, "along c": 17}, "hole_density_of_states_mass_mₑ": 9.6, "effective_density_of_valence_states_at_300_K_per_cm3": 7.5e+20, "distance_to_the_next_valence_band_of_its_spin_eV": 0.0}, "ground_state": {"method": "r²SCAN+U", "program": "dft", "energy_above_hull_meV_per_atom": 92, "magnetic_order": "antiferromagnetic"}, "notes_on_the_results": {"notes": ["The gap of these bands, 0.79 eV, is well under HSE06's, 1.87, but HSE06 can overstate the gaps of such compounds, so either may be the nearer.", "The magnetic cell is twice as large as the crystal's primitive cell. That folds the bands, so the next band can be the same one, brought from another wavevector."], "on_the_method": {"known_error": "We have no test on magnets or on bands as narrow as its holes', whose masses depend strongly on the functional and the U, and whose real carriers often hop as small polarons."}}, "run_times": {"this_property": ["r²SCAN+U single point with band energies, 5 runs (36 atoms, 128 k-points, spin-polarised): from 38 s (bands at 20 k-points) to 4.8 min (bands at 320 k-points) on 16 vCPUs (AMD EPYC), summing to 13 min.", "BoltzTraP2, band interpolation and Boltzmann transport (36 atoms, 22 bands, 164 irreducible k-points): 6 s on 4 vCPUs (Intel Xeon).", "Together these used 3.5 vCPU-hours."]}}